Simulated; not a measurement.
{"step": "CH2CHCCH* → CHCHCCH* + H*", "face": "Ir(100)", "about": "Part of a network of reactions for the thermal atomic layer deposition of Ir on itself. The slab was cut from the crystal at rev-vdW-DF2's lattice (a = 3.859 Å), and is 7.7 Å thick, with its lowest 60% of atoms held. In rev-vdW-DF2 its surface energy is 22% above that of the lowest face that was tried, (111). In rev-vdW-DF2's tests of this slab with Cl, CO and an adatom, a finer k-mesh than the energies' moved an energy of adsorption by up to 0.009 eV (0.5%), a wider cell (where the site was the same) by 0.02 eV (0.9%), and more held layers by 0.06 eV (3.3%), where the percentages are of those energies' mean size. This face is as it was cut. A real clean Ir(100) takes on a denser, nearly hexagonal top layer, which many adsorbates undo, and which wasn't calculated.", "method": "Plane-wave PAW DFT in our DFT code. rev-vdW-DF2 made the structures and vibrations, from starts that learned potentials proposed, and r²SCAN+rVV10, optB88-vdW and RPBE are single points on those structures. optB88-vdW is close kin to rev-vdW-DF2, so their agreement shows little, and RPBE has no dispersion, so it binds large fragments too weakly. A star marks what is adsorbed. Each fragment is alone in its cell on a clean face, where a film that grows is crowded and rough. Energies are electronic, with no zero-point energy unless they say so. The slab is Ir80, with its lowest 48 atoms held, in a cell of 1.19 nm² by 25 Å, with a dipole correction. Its k-mesh is 2×2 shifted for structures and 3×3 shifted for energies, which are extrapolated from a Gaussian smearing of 0.2 eV. Each energy had a search for lower electronic states. rev-vdW-DF2's also tested for a magnet, and the other methods have spin only where it found one. Wavenumbers are with the slab held still, so by the reduced mass the stretch of a bond to one of its atoms is too low, by up to about half where that atom is much the lighter. Reactants and products are each at their lowest found, and apart, from runs that aren't among those timed here. Free molecules and solids were relaxed in rev-vdW-DF2 too, in cells and meshes of their own, and each method has one cutoff for them and the slab. Atoms count as bonded within 1.22 times the sum of their covalent radii plus 0.1 Å, and hollows of different stacking aren't told apart.", "search": "The learned potential PET-MAD began 18 scans and 40 guesses with the bonds half made, and refined the lowest, which it also tried at 24 other places. Another learned potential climbed from 32 copies of the lowest tops. DFT tried 2 of the lowest paths, and a lower one may exist. Moves between sites and conformers are taken to be faster than the step. One calculator jumped between all these structures, which is the likely cause of any warning on its trajectory's energy.", "known_errors": ["Against 15 barriers of small molecules on Ru, Rh, Ir and NiAl, derived from measurements (three are those of functionals that match molecular beams, one of them RPBE), the mean absolute error was 0.41 eV (46% of the mean size) in rev-vdW-DF2, 0.50 (55%) in r²SCAN+rVV10, 0.35 (39%) in optB88-vdW and 0.16 (18%) in RPBE. On average rev-vdW-DF2 put the 7 from the gas 0.56 eV (77%) too low, the 5 splittings on the surface 0.29 eV (31%) too low and the 3 recombinations 0.28 eV (22%) too high. In rev-vdW-DF2, 29 differences between them of over 0.2 eV (0.87 on average) were 58% off, and 86% had the right sign. So rev-vdW-DF2 missed our pass mark (0.2 eV and 25%, with differences under 50% off and 85% right in sign). RPBE met it. Trends between faces are barely tested. No measured case had a halogen, a precursor or a large ligand, or was on Mo or a silicide.", "A random 162 steps were searched again on PET-MAD alone, about three times as hard and from another seed. In rev-vdW-DF2 its top was over 0.1 eV lower (about 14% of a typical barrier) in 24, and that much higher in 11. Only 10 of the lower ones were converged saddles that lead to the products, and those were at most 0.5 eV lower.", "As a test of the program alone, VASP made r²SCAN+rVV10 single points on the same structures for 1099 steps of smaller fragments without spin. Its barriers differed from our DFT code's by a mean 0.004 eV (0.6% of their mean size), and by at most 0.03."], "outcome": "The top is a saddle that was converged on DFT's forces, with a negative curvature along its mode. DFT relaxations from its two sides gave the structures before and after it. Those could stop at 0.05 eV/Å, so either may be a shelf and no true minimum.", "top_above_the_reactants_eV": {"rev-vdW-DF2": 0.3, "r²SCAN+rVV10": 0.24, "optB88-vdW": 0.38, "RPBE": 0.38, "range": "0.14 eV, 43% of their mean size (0.14 eV without RPBE)"}, "top_above_the_free_molecule_eV": {"rev-vdW-DF2": -4.23, "r²SCAN+rVV10": -4.77, "optB88-vdW": -3.91, "RPBE": -2.82, "range": "1.95 eV, 50% of their mean size (0.86 eV without RPBE)", "signs": "agree"}, "reaction_energy_eV": {"rev-vdW-DF2": -0.31, "r²SCAN+rVV10": -0.42, "optB88-vdW": -0.23, "RPBE": -0.21, "range": "0.21 eV, 72% of their mean size (0.19 eV without RPBE)", "signs": "agree"}, "rates": {"about": "By transition-state theory, at kT/h over the highest in free energy of the top and the two sides, with no tunnelling, diffusion or count of equivalent paths. Where two fragments meet, a constant is per site, and is to be multiplied by both coverages. The adsorbate's atoms vibrate harmonically on a rigid slab, with imaginary modes and those under 50 cm⁻¹ raised to that, which understates the entropy of what is loosely bound.", "°C": [200, 300, 400], "forward": {"rev-vdW-DF2_zero_point_change_to_the_top_eV": -0.14, "rev-vdW-DF2_prefactor_over_the_top_at_300_°C_per_s": "6.4e+12", "log10_rate_constant_per_s": {"rev-vdW-DF2": [11.1, 11.4, 11.7], "r²SCAN+rVV10": [11.6, 11.9, 12.1], "optB88-vdW": [10.2, 10.7, 11.1], "RPBE": [10.1, 10.7, 11.0], "range": [1.5, 1.2, 1.1], "range_without_RPBE": [1.4, 1.2, 1.0]}}, "backward": {"rev-vdW-DF2_zero_point_change_to_the_top_eV": 0.0, "rev-vdW-DF2_prefactor_over_the_top_at_300_°C_per_s": "9.4e+12", "log10_rate_constant_per_s": {"rev-vdW-DF2": [6.4, 7.6, 8.5], "r²SCAN+rVV10": [5.9, 7.2, 8.1], "optB88-vdW": [6.4, 7.6, 8.4], "RPBE": [6.6, 7.8, 8.6], "range": [0.7, 0.6, 0.5], "range_without_RPBE": [0.5, 0.4, 0.4]}}, "from_the_gas": {"about": "Of an ideal gas that is trapped at every collision, and then either leaves or takes this step, on 15 sites a nm².", "collisions_per_site_and_s_at_10_Pa": [11000.0, 10000.0, 9400.0], "log10_chance_per_collision": {"rev-vdW-DF2": [0.0, 0.0, 0.0], "r²SCAN+rVV10": [0.0, 0.0, 0.0], "optB88-vdW": [0.0, 0.0, 0.0], "RPBE": [0.0, 0.0, 0.0], "range": [0.0, 0.0, 0.0], "range_without_RPBE": [0.0, 0.0, 0.0]}}}, "in_rev-vdW-DF2": {"apart": {"CH2CHCCH*": "C to 2 Ir (×2); C to 1 Ir (×2)", "CHCHCCH*": "C to 2 Ir (×3); C to 1 Ir", "H*": "H to 2 Ir"}, "along_the_path": {"before": {"eV_against_the_top_on_the_structures_mesh": -0.3, "parting_C6–H8_Å": 1.1, "bonded": "C to 2 Ir (×2); C to 1 Ir (×2)"}, "top": {"eV_against_the_top_on_the_structures_mesh": 0.0, "parting_C6–H8_Å": 1.54, "bonded": "C to 2 Ir (×3); C to 1 Ir; H to 1 Ir"}, "after": {"eV_against_the_top_on_the_structures_mesh": -0.61, "parting_C6–H8_Å": 2.94, "bonded": "C to 2 Ir (×3); C to 1 Ir; H to 2 Ir"}}, "at_the_top": {"bonds_to_the_slab_Å": {"C1–Ir(s)": [2.13, 2.14], "C3–Ir(s)": [2.0, 2.13], "C4–Ir(s)": [2.25], "C6–Ir(s)": [2.1, 2.26], "H8–Ir(s)": [1.66]}, "own_bonds_Å": {"C1–H2": 1.1, "C1–C3": 1.47, "C3–C4": 1.44, "C4–H5": 1.1, "C4–C6": 1.49, "C6–H7": 1.1}, "bader_charge_e": -0.51, "bader_charges_e": {"C1": -0.22, "H2": 0.07, "C3": -0.24, "C4": -0.06, "H5": 0.07, "C6": -0.21, "H7": 0.07, "H8": 0.01}, "work_function_eV": {"clean": 5.81, "with_it": 5.12}, "d_band_centre_of_the_bonded_atoms_when_clean_eV": -2.02, "largest_move_of_a_slab_atom_Å": 0.16, "wavenumbers_cm-1": "787i 227 283 333 361 418 474 483 562 591 597 728 841 918 939 1024 1068 1168 1199 1342 1915 2978 2990 3013", "structure_Å": "C1 0.00 0.00 1.52; H2 -0.04 0.47 2.52; C3 0.10 -1.46 1.41; C4 -0.57 -2.59 1.99; H5 -1.23 -2.46 2.85; C6 -0.21 -4.01 1.67; H7 -0.37 -4.70 2.51; H8 1.32 -4.15 1.76; Ir(s) -1.36 0.82 0.09; Ir(s) 1.32 0.84 0.08; Ir(s) -1.50 -1.90 0.07; Ir(s) 1.46 -1.83 -0.01; Ir(s) -1.40 -4.60 0.05; Ir(s) 1.36 -4.56 0.15"}}, "notes": ["No barrier was sought between the gas and its adsorbed state."], "run_times": ["a search for a fragment's poses with the learned potential PET-MAD (88 atoms): 518 s on 16 vCPUs (Intel Xeon).", "a search for a step's saddles with the learned potential PET-MAD (88 atoms): 468 s on 16 vCPUs (Intel Xeon).", "rev-vdW-DF2 search for a saddle and its ends in our DFT code, with the learned potential PET-MAD choosing the steps (88 atoms): 1,191 s on 16 vCPUs (AMD EPYC).", "rev-vdW-DF2 relaxation of a slab in our DFT code (80 atoms): 58 s on 16 vCPUs (Intel Xeon).", "rev-vdW-DF2 single point on a slab in our DFT code, with a search for lower electronic states, 3 runs (80 to 88 atoms): 29 to 641 s each on 16 vCPUs (AMD EPYC).", "r²SCAN+rVV10 single point on a slab in our DFT code, with a search for lower electronic states, 2 runs (80 to 88 atoms): 193 to 300 s each on 16 vCPUs (AMD EPYC, Intel Xeon).", "optB88-vdW single point on a slab in our DFT code, with a search for lower electronic states, 2 runs (80 to 88 atoms): 49 to 78 s each on 16 vCPUs (AMD EPYC).", "RPBE single point on a slab in our DFT code, with a search for lower electronic states, 2 runs (80 to 88 atoms): 56 to 168 s each on 16 vCPUs (AMD EPYC, Intel Xeon).", "searches for saddles and their ends with a learned potential, and not DFT (88 atoms): 6 s on one shared H100.", "rev-vdW-DF2 force constants of an adsorbate by finite differences in our DFT code, 2 runs (88 atoms): 436 to 986 s each on 16 vCPUs (AMD EPYC, Intel Xeon)."]}